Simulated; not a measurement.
{"formula": "NiIn2Se4", "space_group": "P1", "property": "band gap and magnetic moments under pressure", "method": {"name": "r²SCAN+rVV10, from cells of slightly less and more volume with the shape and atoms relaxed, at 0 K", "program": "dft", "known_error": "In our tests of r²SCAN on nine mostly stiff crystals without moments, the gap's dE/d ln V was on average 1.0 eV from the measured one and its dE/dP 7 meV per GPa, though a soft crystal's error per GPa can be many times that, and those tests say nothing of a magnet's slopes."}, "notes": ["The remaining notes are on the crystal's structure and ground state.", "Without a U, the gap in r²SCAN+rVV10 of a compound with moments on an open d shell can be several times too narrow.", "r²SCAN+rVV10 can choose the wrong magnetic order, or give one to a crystal that really has none."], "values": {"gap_slope_with_pressure_meV_per_GPa": -41.9, "gap_slope_with_log_volume_eV": 1.61, "least_direct_gap_slope_with_log_volume_eV": 1.06, "log_moment_slope_with_log_volume": 0.23, "hydrostatic_bulk_modulus_GPa": 38.4}, "structure": {"cell": {"a": 5.506, "b": 5.706, "c": 6.931, "alpha": 67.49, "beta": 66.91, "gamma": 89.94}, "sites": [["Ni", "1a", 0, 0, 0], ["In", "1a", 0.4731, 0.492, 0.0034], ["In", "1a", 0.7101, 0.2314, 0.5074], ["Se", "1a", 0.0836, 0.6388, 0.271], ["Se", "1a", 0.302, 0.3971, 0.7334], ["Se", "1a", 0.5859, 0.0695, 0.2492], ["Se", "1a", 0.8863, 0.8656, 0.7539]], "relaxed_in": "r²SCAN+rVV10", "starting_structure": "a calculated one from the Open Quantum Materials Database"}, "ground_state": {"method": "r²SCAN+rVV10", "program": "dft", "energy_above_hull_meV_per_atom": 51, "band_gap_eV": 0.47, "magnetic_order": "antiferromagnetic"}, "notes_on_the_results": {"notes": ["With 2% less and more volume (steps of 0.02 in ln V), and the shape and atoms relaxed, in the same magnetic order, the pressure changes by +0.81 and −0.73 GPa, which is a bulk modulus of 38.4 GPa. Each 1% of volume changes a by 0.35%, b by 0.30% and c by 0.35%, and the angles too.", "The r²SCAN+rVV10 gap changes by −33 meV when squeezed and by +31 meV when stretched, so dE/d ln V is 1.61 eV and dE/dP is −41.9 meV per GPa.", "The least direct gap changes by −22 meV when squeezed and by +20 meV when stretched, so its dE/d ln V is 1.06 eV and its dE/dP is −27.7 meV per GPa.", "The integral of the spin density's size, which is 0.28 μB per atom, changes by −0.48% when squeezed and by +0.43% when stretched, so d ln m/d ln V is 0.23.", "The remaining notes are on the crystal's structure and ground state.", "The crystal's relaxation began in space group I-4 with 7 atoms in the primitive cell, and didn't keep that symmetry."]}, "run_times": {"this_property": ["r²SCAN+rVV10 relaxation in a fixed cell, 9 runs (14 atoms, 126 k-points, spin-polarised): from 49 s (1 step) to 2.1 min (5 steps) on 16 vCPUs (AMD EPYC), summing to 15 min.", "r²SCAN+rVV10 single point with band energies, 3 runs (14 atoms, 126 k-points, spin-polarised): from 50 s to 77 s (both of those: bands at 57 k-points) on 16 vCPUs (AMD EPYC), summing to 3.1 min.", "Together these used 4.7 vCPU-hours."]}}